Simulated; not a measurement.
{"material": "amorphous LaTaO₄ on GaSb", "family": "amorphous insulators on silicon, germanium and other cubic channels", "design": {"channel": "GaSb", "host": "La", "guest": "Ta", "share": 0.5, "nitrogen": 0}, "what": "one cell of amorphous LaTaO₄", "formula": "La16Ta16O64", "method": "Quenched from the melt with the learned potential PET-MAD, which also gave the vibrations, and relaxed with its cell in r²SCAN (our DFT code). The gap with vibrations is from one snapshot, so its difference from the gap at rest is noisy. A gap is at Γ. It passes over one filled level for every 20 anions, and up to as many empty ones that are spread over fewer than ten atoms. The optical permittivity is from r²SCAN in VASP.", "check_against_measurements": {"summary": "This method failed its check, against internal photoemission from one group on 12 channels and photoemission from seven groups on silicon. Between channels, a change in the insulator's conduction edge over the channel's valence edge was 0.68 eV off (root mean square), where 0.5 was allowed and predicting no change gives 0.70. A change of insulator was 0.69 eV off for electrons, against 0.64, and 0.87 for holes, against 0.92. Without silica, both were about twice as far off as predicting no change. Against internal photoemission, the conduction edges of insulators other than silica lay 0.5 eV too low on silicon, on average, and 0.5 eV too high on germanium. Barriers for holes were 0.7 eV too high on average, and Al₂O₃'s and HfO₂'s on silicon 0.9 to 2.3 eV too high. Nine of the alloy channels weren't compared, SiGe among them. The channel's gap, which the barrier for electrons subtracts, is unchecked, as are the density, the permittivity and the bonds.", "properties": {}}, "caveats": ["By our own rule, a cell is partly crystallised if its cations' strongest Bragg peak is over half a perfect crystal's. Glassy ones have 0.15 to 0.4 of it, and some lie between.", "The hybrid's gaps of these glasses can miss those of real films by about 2 eV either way. Silica's is 9.9 eV against a measured 8.9 (Afanas'ev and Stesmans, 2000)."], "quench_ps": 13.8, "partly_crystallised": false, "density_g_cm3": 6.983, "optical_permittivity_zz": 4.051, "gap_ev": {"r2scan": 3.928, "hse06": 4.958, "dielectric_dependent_pbe0": 5.69, "dielectric_dependent_pbe0_with_vibrations": 5.764}, "cations": {"La": {"anions_around": 7.438, "median_bond_angstrom": 2.512}, "Ta": {"anions_around": 5.5, "median_bond_angstrom": 1.941}}, "largest_force_left_ev_angstrom": 0.038, "structure_from_learned_potential": {"lattice_angstrom": [[11.352, 0.0, 0.0], [0.0, 11.352, 0.0], [0.0, 0.0, 11.352]], "sites_fractional": [["La", 0.1161, 0.1176, 0.0004], ["O", 0.2064, 0.3031, 0.9464], ["O", 0.7829, 0.6446, 0.2772], ["O", 0.9988, 0.4074, 0.6573], ["La", 0.8705, 0.9555, 0.6051], ["Ta", 0.8592, 0.703, 0.41], ["Ta", 0.9317, 0.8458, 0.9545], ["Ta", 0.7583, 0.4532, 0.9809], ["O", 0.3152, 0.0828, 0.0944], ["O", 0.459, 0.1221, 0.2861], ["O", 0.8541, 0.1536, 0.688], ["Ta", 0.6769, 0.782, 0.8357], ["O", 0.6776, 0.0352, 0.5345], ["O", 0.2302, 0.7769, 0.7783], ["O", 0.5488, 0.0395, 0.0356], ["Ta", 0.3194, 0.3107, 0.8237], ["Ta", 0.3912, 0.0218, 0.9234], ["O", 0.2463, 0.2498, 0.6938], ["La", 0.0611, 0.4635, 0.8924], ["O", 0.7931, 0.1078, 0.013], ["O", 0.9789, 0.0696, 0.4755], ["O", 0.5229, 0.859, 0.5652], ["O", 0.7231, 0.3934, 0.6348], ["O", 0.4672, 0.9643, 0.7903], ["O", 0.5558, 0.7322, 0.9352], ["La", 0.9751, 0.5305, 0.2362], ["O", 0.4653, 0.3699, 0.7322], ["O", 0.3763, 0.6026, 0.1886], ["Ta", 0.8545, 0.153, 0.8521], ["La", 0.6072, 0.9337, 0.3657], ["La", 0.4934, 0.2515, 0.0979], ["O", 0.8188, 0.8738, 0.4044], ["O", 0.6693, 0.3562, 0.0994], ["O", 0.4025, 0.8841, 0.3014], ["La", 0.5935, 0.6603, 0.1718], ["La", 0.1837, 0.4492, 0.5761], ["O", 0.2341, 0.0888, 0.3657], ["La", 0.2384, 0.6999, 0.328], ["O", 0.2073, 0.7131, 0.5272], ["O", 0.8442, 0.7439, 0.8293], ["La", 0.9031, 0.2921, 0.5247], ["O", 0.9137, 0.5505, 0.4599], ["O", 0.0671, 0.6183, 0.7234], ["O", 0.272, 0.6284, 0.9725], ["O", 0.3355, 0.3515, 0.1853], ["Ta", 0.5561, 0.6981, 0.543], ["Ta", 0.2035, 0.7768, 0.9368], ["O", 0.6248, 0.4663, 0.8609], ["O", 0.9033, 0.8905, 0.1086], ["O", 0.7374, 0.2784, 0.8727], ["O", 0.5995, 0.1668, 0.7204], ["O", 0.6368, 0.8537, 0.1784], ["Ta", 0.3065, 0.001, 0.2452], ["O", 0.7378, 0.6002, 0.0405], ["Ta", 0.6952, 0.9838, 0.0871], ["La", 0.9852, 0.9587, 0.2933], ["O", 0.0101, 0.7355, 0.3265], ["O", 0.731, 0.0606, 0.2331], ["O", 0.9505, 0.7572, 0.5754], ["O", 0.0389, 0.707, 0.9657], ["O", 0.5394, 0.7016, 0.3797], ["O", 0.1617, 0.5119, 0.3544], ["O", 0.9, 0.4078, 0.0697], ["O", 0.9824, 0.2384, 0.8922], ["O", 0.5956, 0.2765, 0.4289], ["Ta", 0.5625, 0.0205, 0.6518], ["O", 0.1804, 0.8962, 0.2247], ["La", 0.8585, 0.5714, 0.6687], ["La", 0.1593, 0.2949, 0.3017], ["La", 0.1781, 0.0969, 0.5731], ["O", 0.0874, 0.9262, 0.6548], ["La", 0.8373, 0.2414, 0.1828], ["O", 0.4321, 0.1977, 0.9073], ["O", 0.1384, 0.4834, 0.1044], ["O", 0.4339, 0.0904, 0.5529], ["Ta", 0.454, 0.2092, 0.4307], ["O", 0.9176, 0.9899, 0.8541], ["O", 0.2541, 0.0619, 0.8519], ["Ta", 0.1073, 0.759, 0.6446], ["O", 0.0317, 0.144, 0.1861], ["O", 0.3317, 0.8718, 0.9902], ["O", 0.3359, 0.3185, 0.4432], ["O", 0.4114, 0.4336, 0.9769], ["O", 0.866, 0.4888, 0.8564], ["O", 0.6822, 0.9181, 0.7367], ["La", 0.4439, 0.5836, 0.8143], ["O", 0.4371, 0.6026, 0.6], ["O", 0.0944, 0.9113, 0.9636], ["Ta", 0.6284, 0.334, 0.7496], ["O", 0.6254, 0.6741, 0.7187], ["O", 0.7465, 0.8776, 0.9654], ["O", 0.1066, 0.2747, 0.4941], ["O", 0.9444, 0.3448, 0.3165], ["O", 0.2602, 0.4655, 0.7828], ["Ta", 0.3045, 0.4886, 0.095], ["O", 0.7259, 0.6797, 0.5239]]}, "structure_after_r2scan": {"lattice_angstrom": [[10.825, -0.365, 0.092], [-0.365, 11.433, 0.362], [0.092, 0.362, 11.827]], "sites_fractional": [["La", 0.1109, 0.1092, 0.0183], ["O", 0.2454, 0.2872, 0.969], ["O", 0.767, 0.6428, 0.2835], ["O", 0.0023, 0.4238, 0.6533], ["La", 0.8787, 0.9533, 0.5988], ["Ta", 0.8515, 0.6877, 0.4108], ["Ta", 0.9278, 0.8426, 0.9539], ["Ta", 0.7553, 0.4338, 0.9853], ["O", 0.3313, 0.088, 0.092], ["O", 0.4697, 0.1583, 0.2736], ["O", 0.8743, 0.1531, 0.6811], ["Ta", 0.6718, 0.7841, 0.8302], ["O", 0.6778, 0.0175, 0.5238], ["O", 0.2376, 0.7877, 0.7764], ["O", 0.565, 0.0276, 0.0253], ["Ta", 0.311, 0.2666, 0.8199], ["Ta", 0.4154, 0.0265, 0.9287], ["O", 0.2285, 0.2378, 0.6856], ["La", 0.0646, 0.4499, 0.8953], ["O", 0.8226, 0.0985, 0.0108], ["O", 0.9855, 0.0667, 0.4609], ["O", 0.4952, 0.8488, 0.5882], ["O", 0.7123, 0.3915, 0.6547], ["O", 0.4697, 0.9737, 0.7937], ["O", 0.5477, 0.7181, 0.9334], ["La", 0.9594, 0.5564, 0.1908], ["O", 0.4506, 0.3549, 0.7354], ["O", 0.3709, 0.6666, 0.1821], ["Ta", 0.8703, 0.1467, 0.8396], ["La", 0.6185, 0.8971, 0.3667], ["La", 0.4536, 0.2879, 0.0847], ["O", 0.826, 0.8607, 0.4109], ["O", 0.6598, 0.3333, 0.1038], ["O", 0.4051, 0.9155, 0.3219], ["La", 0.5848, 0.6569, 0.135], ["La", 0.207, 0.4429, 0.5976], ["O", 0.2312, 0.1153, 0.3481], ["La", 0.2543, 0.7306, 0.3339], ["O", 0.2011, 0.6874, 0.5339], ["O", 0.8403, 0.7447, 0.8325], ["La", 0.8892, 0.3252, 0.5216], ["O", 0.8788, 0.5393, 0.4807], ["O", 0.0601, 0.631, 0.7504], ["O", 0.2634, 0.6286, 0.9703], ["O", 0.3183, 0.3803, 0.2008], ["Ta", 0.5226, 0.6898, 0.5608], ["Ta", 0.2038, 0.7782, 0.9284], ["O", 0.6071, 0.4281, 0.8837], ["O", 0.9021, 0.8944, 0.1013], ["O", 0.7414, 0.2518, 0.8667], ["O", 0.5976, 0.1606, 0.6918], ["O", 0.6289, 0.8454, 0.1789], ["Ta", 0.3179, 0.0292, 0.2487], ["O", 0.7605, 0.5749, 0.0538], ["Ta", 0.7155, 0.9747, 0.0862], ["La", 0.9789, 0.9648, 0.2931], ["O", 0.0051, 0.7252, 0.3282], ["O", 0.7521, 0.0345, 0.2333], ["O", 0.949, 0.748, 0.5797], ["O", 0.03, 0.7086, 0.9877], ["O", 0.4695, 0.7009, 0.413], ["O", 0.1763, 0.5501, 0.2706], ["O", 0.8972, 0.3773, 0.0585], ["O", 0.0134, 0.2291, 0.8756], ["O", 0.6673, 0.2642, 0.4073], ["Ta", 0.5548, 0.0087, 0.6374], ["O", 0.1833, 0.9192, 0.2272], ["La", 0.8478, 0.5739, 0.6814], ["La", 0.1358, 0.3082, 0.2923], ["La", 0.1824, 0.1099, 0.5477], ["O", 0.106, 0.9228, 0.6297], ["La", 0.8118, 0.2414, 0.2081], ["O", 0.4674, 0.2022, 0.8947], ["O", 0.1201, 0.4742, 0.0847], ["O", 0.4398, 0.0866, 0.5305], ["Ta", 0.5018, 0.2145, 0.42], ["O", 0.9147, 0.9834, 0.8455], ["O", 0.2681, 0.0917, 0.8654], ["Ta", 0.1131, 0.7541, 0.6449], ["O", 0.0216, 0.1555, 0.1907], ["O", 0.333, 0.8771, 0.9849], ["O", 0.4002, 0.327, 0.4471], ["O", 0.4405, 0.4993, 0.0461], ["O", 0.8592, 0.4793, 0.8578], ["O", 0.6832, 0.9198, 0.7298], ["La", 0.4392, 0.558, 0.8393], ["O", 0.4103, 0.5801, 0.6338], ["O", 0.0978, 0.9129, 0.9444], ["Ta", 0.6158, 0.3076, 0.7627], ["O", 0.6194, 0.6699, 0.7278], ["O", 0.7375, 0.8618, 0.9682], ["O", 0.1101, 0.3008, 0.4838], ["O", 0.9331, 0.3755, 0.3031], ["O", 0.2509, 0.4316, 0.7951], ["Ta", 0.2835, 0.5292, 0.1285], ["O", 0.6927, 0.6848, 0.5161]]}, "run_times": ["r²SCAN and HSE06 on the channel's crystal in our DFT code (8 atoms): 64 s on 16 vCPUs (AMD EPYC).", "melt, quench and vibrations of the glass with PET-MAD, 6 runs (96 atoms): 707 to 2,110 s each on 4 vCPUs (AMD EPYC, Intel Xeon).", "r²SCAN relaxation of the glass in our DFT code, 6 runs (96 atoms): 249 to 568 s each on 16 vCPUs (AMD EPYC).", "levels of the glass in our DFT code, once with HSE06 and twice with dielectric-dependent PBE0, 6 runs (96 atoms): 239 to 573 s each on 16 vCPUs (AMD EPYC, Intel Xeon).", "melt and quench of the insulator on the channel with PET-MAD, 10 runs (244 atoms): 718 to 1,543 s each on 16 vCPUs (AMD EPYC, Intel Xeon).", "r²SCAN relaxation of the stack in our DFT code, 10 runs (244 atoms): 389 to 604 s each on 16 vCPUs (AMD EPYC, Intel Xeon)."]}